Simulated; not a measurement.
{"formula": "C", "space_group": "R-3m", "property": "phonon-limited electrical resistivity", "method": {"name": "An attempt at harmonic phonons and their coupling to the electrons by linear response in r²SCAN, without spin–orbit coupling", "program": "dft", "known_error": "In our tests it gave 0.8 to 1.4 times the measured resistivities of 15 elements, and over twice that of Cd."}, "notes": ["The run wasn't on the structure given, but on the one to which it relaxes again in r²SCAN without dispersion forces."], "caution": "The crystal's structure or ground state is in some doubt; see the notes after the results.", "structure": {"cell": {"a": 2.455, "c": 20.621}, "sites": [["C", "6c", 0, 0, 0.0811], ["C", "6c", 0, 0, 0.2523]], "relaxed_in": "r²SCAN+rVV10", "starting_structure": "a calculated one from the Materials Project"}, "values": {"resistivity_300K_microohm_cm": null}, "ground_state": {"method": "r²SCAN+rVV10", "program": "dft", "energy_above_hull_meV_per_atom": 6, "magnetic_order": "none"}, "notes_on_the_results": {"notes": ["No value is given. On its mesh of k-points, and without spin–orbit coupling, r²SCAN gives it a gap of about 0.7 eV, so the linear response wasn't started. The crystal may be a semiconductor, or a semimetal whose small pockets that mesh misses.", "The remaining notes are on the crystal's structure and ground state.", "The crystal's relaxation moved far from the starting structure.", "Another structure of this formula, a measured one (COD 1200018) in space group R-3m too but with its atoms arranged differently, lies 6 meV per atom below the crystal.", "The ground state's bands, in r²SCAN+rVV10, touch or overlap only slightly, and that functional can close a real gap."]}, "run_times": {"this_property": ["r²SCAN single point (4 atoms, 338 k-points): 4 s on 4 vCPUs (AMD EPYC).", "r²SCAN relaxation, 2 runs (4 atoms): 7 s (675 k-points, 9 steps) and 7 s (1,024 k-points, 7 steps) on 4 vCPUs (AMD EPYC).", "Together these used 72 vCPU-seconds."]}}